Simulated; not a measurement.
{"formula": "Hf2TaNbGe2", "space_group": "Immm", "property": "relaxed structure and formation energy", "method": {"name": "r²SCAN", "program": "dft", "known_error": "On alloys and other crystals with few anions or none in our tests, it missed measured formation enthalpies by 0.05 eV per atom and volumes by 1.5% on average. Its competing phases and elements may have used any of our builds. Put on one zero, their energies agreed within 0.13 meV per atom in nine of ten, but about one magnetic run in fifty ended in another state."}, "notes": ["A learned potential took the relaxation's first steps, and DFT finished it. No distortion of lower symmetry was looked for, except any that an order of spins or orbitals brings, so the crystal may be unstable against one.", "The values with spin–orbit coupling rest on a further run, with no atom moved. All the others leave it out.", "The hull is built from a list of measured and predicted phases of these elements, in the same method. Most of those were relaxed by a learned potential and then loosely by DFT, which in a few left the potential's cell as it was.", "In our tests the cohesive energies of 22 transition metals missed by 0.4 eV per atom on average, and a compound carries its elements' errors in proportion.", "The states at the Fermi level are averaged over about 0.1 eV.", "Our list of phases has no other structure of this formula, so none was compared."], "structure": {"cell": {"a": 3.825, "b": 3.879, "c": 14.748}, "sites": [["Hf", "4i", 0, 0, 0.3235], ["Ta", "2b", 0, 0.5, 0.5], ["Nb", "2d", 0.5, 0, 0.5], ["Ge", "4i", 0, 0, 0.136]], "relaxed_in": "r²SCAN", "before_relaxation": {"source": "a calculated one from the Open Quantum Materials Database", "space_group": "Immm", "cell": {"a": 3.855, "b": 3.878, "c": 14.793}, "sites": [["Hf", "4i", 0, 0, 0.323], ["Ta", "2b", 0, 0.5, 0.5], ["Nb", "2d", 0.5, 0, 0.5], ["Ge", "4i", 0, 0, 0.1361]]}}, "values": {"formation_energy_eV_per_atom": -0.661, "energy_above_hull_meV_per_atom": 8, "cohesive_energy_eV_per_atom": 6.47, "band_gap_eV": 0.0, "states_at_fermi_level_per_eV_per_atom": 0.37, "unenhanced_sommerfeld_coefficient_mJ_per_K2_per_mol_of_atoms": 0.87, "density_g_per_cm3": 11.78, "volume_Å3_per_atom": 18.24, "magnetic_order": "none", "formation_energy_with_spin_orbit_eV_per_atom": -0.662, "band_gap_with_spin_orbit_eV": 0.0, "states_at_fermi_level_with_spin_orbit_per_eV_per_atom": 0.38, "dimensions_of_bonding": 3, "is_polar": false, "nearest_neighbours_Å": {"Ta–Nb": 2.72, "Hf–Ge": 2.77}, "neighbours": {"Hf": "5 Ge (1 at 2.77 and 4 at 2.79 Å), 2 Nb at 3.23 Å, 2 Ta at 3.25 Å and 4 Hf at 3.48 Å", "Ta": "4 Nb at 2.72 Å, 4 Ge at 2.77 Å and 4 Hf at 3.25 Å [distorted cuboctahedron]", "Nb": "4 Ta at 2.72 Å, 4 Ge at 2.79 Å and 4 Hf at 3.23 Å [distorted cuboctahedron]", "Ge": "5 Hf (1 at 2.77 and 4 at 2.79 Å), 2 Ta at 2.77 Å and 2 Nb at 2.79 Å"}, "shortest_distances_of_other_pairs_Å": {"Ta–Ta": 3.83, "Nb–Nb": 3.83, "Ge–Ge": 3.83}, "lowest_mixture_of_other_formulas": [{"formula": "HfNbGe", "space_group": "Pnma", "share_of_atoms": 0.5, "formation_energy_eV_per_atom": -0.696, "structure_is_by_analogy": true}, {"formula": "HfTaGe", "space_group": "Pnma", "share_of_atoms": 0.5, "formation_energy_eV_per_atom": -0.641, "structure_is_by_analogy": true}], "energy_above_that_mixture_meV_per_atom": 8}, "notes_on_the_results": {"notes": ["The formation energy is relative to hcp Hf, bcc Ta, bcc Nb and diamond Ge.", "No lower state came from starting with parallel or opposed spins."]}, "run_times": {"relaxation_and_ground_state": ["The learned potential PET-MAD, first guess at the structure, which DFT may not use (6 atoms): 14 s on 4 vCPUs (Intel Xeon).", "r²SCAN single point, 10 runs: from 9 s (6 atoms, 320 k-points, light settings) to 35 s (12 atoms, 160 k-points, spin-polarised, light settings) on 4 vCPUs (AMD EPYC), summing to 2.6 min.", "r²SCAN single point, 3 runs (12 atoms, 200 k-points, spin-polarised, light settings): 13 to 17 s each on 16 vCPUs (AMD EPYC), summing to 46 s.", "r²SCAN relaxation (6 atoms, 384 k-points, 6 steps): 26 s on 4 vCPUs (AMD EPYC).", "r²SCAN single point with band energies (6 atoms, 392 k-points, bands at 327 k-points): 10 s on 16 vCPUs (AMD EPYC).", "r²SCAN single point with density of states (6 atoms, 243 k-points, 1,944-point k-mesh for the density of states): 14 s on 4 vCPUs (AMD EPYC).", "r²SCAN+SOC single point with density of states (6 atoms, 243 k-points, 1,944-point k-mesh for the density of states): 25 s on 16 vCPUs (AMD EPYC).", "Together these used 36 vCPU-minutes."]}}